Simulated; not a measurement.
{"formula": "CdSc2S4", "space_group": "Fd-3m", "property": "relaxed structure and ground state", "method": {"name": "AM05", "program": "VASP 6.6.1", "in_general": "The crystal is relaxed with density functional theory in VASP, a plane-wave PAW code, using AM05, a GGA functional, with spin. DFT starts from a learned potential's guess (PET-MAD or PET-OMat) where that lies near the starting structure, and from the starting structure too where the guess goes far. A few collinear magnetic orders are tried wherever a moment survives, and the relaxation keeps the starting symmetry unless such an order lowers it. All this is at 0 K, for perfectly ordered crystals, without zero-point energy, spin–orbit coupling, a Hubbard U or long-range dispersion forces. VASP gives the energies, forces and stresses, and our own optimiser moves the atoms and the cell, with the stress corrected for the finite cutoff."}, "structure": {"origin_choice": 2, "cell": {"a": 10.693}, "sites": [["Cd", "8a", 0.125, 0.125, 0.125], ["Sc", "16d", 0.5, 0.5, 0.5], ["S", "32e", 0.2602, 0.2602, 0.2602]], "relaxed_in": "AM05", "starting_structure": "a calculated one from the Materials Project", "before_relaxation": {"space_group": "Fd-3m", "origin_choice": 2, "cell": {"a": 10.79}, "sites": [["Cd", "8a", 0.125, 0.125, 0.125], ["Sc", "16d", 0.5, 0.5, 0.5], ["S", "32e", 0.2603, 0.2603, 0.2603]]}}, "values": {"volume_Å3_per_atom": 21.83, "density_g_per_cm3": 3.59, "band_gap_eV": 0.82, "least_direct_gap_eV": 0.82, "magnetic_order": "none"}, "notes_on_the_results": {"notes": ["Relaxed CdSc₂S₄: space group Fd-3m, 14 atoms in the primitive cell, 21.83 Å³ per atom, 3.59 g/cm³", "Neighbours: Cd has 4 S at 2.50 Å [CdS₄ tetrahedron]. Sc has 6 S at 2.57 Å [ScS₆ octahedron, angles 85 to 95°]. S has 1 Cd at 2.50 Å and 3 Sc at 2.57 Å. The shortest Sc–Sc distance is 3.78 Å.", "Elemental S couldn't be calculated in AM05, so there is no formation energy.", "Magnetism: no moments survive from a start with parallel spins.", "Band gap (AM05): 0.82 eV, direct, at Γ."]}, "run_times": {"this_calculation": ["VASP, AM05 single point, 2 runs (14 atoms): 36 s (16 k-points, spin-polarised, light settings) and 40 s (4×4×4 k-mesh) on 16 vCPUs.", "The learned potential PET-OMat, finite-difference Hessian to precondition DFT's relaxation (14 atoms): 13 s on 4 vCPUs (AMD EPYC).", "VASP, AM05 relaxation (14 atoms, 3×3×3 k-mesh, 3 steps): 96 s on 16 vCPUs (Intel Xeon).", "VASP, AM05 single point with band energies (14 atoms, 4×4×4 k-mesh, bands at 34 k-points): 1.9 min on 16 vCPUs (Intel Xeon).", "Together these used 78 vCPU-minutes."]}}